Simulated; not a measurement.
{"title": "SiI₂ leaving (*Si)SiI₃, on Si(111), with one H on each top Si atom", "sort": "elimination of a divalent product", "process": "chemical etching, by neutral molecules or atoms in a vacuum, with no ions, light or solvent", "equation": "(*Si)SiI₃ → *SiI + SiI₂(g)", "notation": "A star marks an atom that is bound to the rest of the solid, a dot a dangling bond, and (g) one molecule or atom in the gas.", "surface": "Si(111), with one H on each top Si atom. In place of one H, a further Si atom with I, I and I was bound to the surface.", "series": [{"series": "A surface atom hands back one end group and leaves with two (the surface: Si(111), with one H on each top Si atom; the site: 1; the atom's end groups: X₃; the atom's bonds to the solid: 1; the added atom: Si; the group that moves: X)", "what_changes": "the halogen X", "here": "I"}], "method": {"slab": "The slab was cut from the bulk crystal, with 3 bilayers and an H-capped back. The lowest bilayer and its H are held. For this record DFT relaxed all but the 27 held atoms of the slab's 75 (Si₅₅H₁₇I₃), in a periodic cell of 11.53 by 11.53 Å at 120° (1.15 nm²) that is 27.5 Å high. The cell's sides and the held atoms' places were set beforehand, with our DFT code, another plane-wave PAW code.", "dft": "Plane-wave PAW DFT in VASP 6.6.1, with a cutoff of 500 eV, a 2×2 mesh of k-points shifted from Γ by 0.5 and 0.5 of a step, Gaussian smearing of 0.01 eV and a dipole correction. Each gas is one molecule in a box, at the same cutoff. The PAW datasets are VASP's H_GW, I and Si, whose projectors are applied in real space on slabs. Structures were converged on r²SCAN+rVV10's own forces, to 0.03 eV/Å unless a doubt says otherwise, by our optimiser, in which a learned potential only chooses the next point. Each energy is then a single point from a fresh start, with its total moment held at a whole number. Where a closed shell on a slab had orbitals that polarise easily, or a narrow gap, a start with opposed moments was tried too, and a triplet if that won, if the gap was narrow or, in r²SCAN+rVV10, if one atom had filled and empty levels close together. A molecule with a small gap was tried at other total moments. Other methods began from r²SCAN+rVV10's moments, and on a slab kept an open shell's total. The lowest state is given, and that search can miss a lower one. The values in HSE06-D3(BJ), rev-vdW-DF2 and RPBE are such single points on r²SCAN+rVV10's structures, and not those methods' own minima or saddles. RPBE has no dispersion term, so can put a state that dispersion binds, as it does a large adsorbed molecule, far too high. Short launches in RPBE start each run, seed its spins, and print the charges of r²SCAN+rVV10's orbitals, which they then hold still. Their energies and forces, of which VASP can warn, aren't used. HSE06's exact exchange is on VASP's coarser grid (PRECFOCK = Fast), which by an estimate puts about 1% of such cases off by 0.02 to 0.05 eV, or over 10% of a small value.", "search": "Paths were searched with the potential PET-MAD (PET-MAD-S 1.6, learned from r²SCAN without spin), with D3(BJ) added. From 3 choices of reacting atoms it relaxed 102 poses with the bonds half made, tried to climb from 8 of them to saddles, and drove the bonds from 10 other starts, and found 18 paths, repeats included. 5 of the lowest paths were then tried in DFT. The record gives the lowest, preferring those without side reactions. Each saddle has a negative curvature in DFT, and was followed down on both sides. A lower path, or another reaction altogether, may exist. Beside those counts, a second search from 27 new starts, with another learned potential, offered DFT two further paths. The lowest product was also sought by a second search, from new starts.", "clusters": "A value “on a cluster” is the slab's in HSE06-D3(BJ), plus the named method's less HSE06-D3(BJ)'s on H9I3Si5, which is cut from each structure around the reacting atoms, with H on its 9 cut bonds. A gas is its own cluster. Those runs are PySCF's, all-electron and scalar-relativistic (X2C), with density fitting and no counterpoise correction. The functionals are in x2c-TZVPPall with added diffuse functions, and the VV10 and rVV10 terms are evaluated on densities that were converged without them. CCSD(T) is on restricted Hartree–Fock orbitals in x2c-TZVPPall, with a frozen core, and without the empty natural orbitals that MP2 and HSE06 hardly fill. MP2 adds those orbitals and the step to x2c-QZVPPall with diffuse functions, without extrapolating. Whatever the cluster leaves out, such as most of a molecule's binding by dispersion, stays the hybrid's. As a test of the cut, the change from r²SCAN+rVV10 to HSE06-D3(BJ) in the barrier differs by 0.01 eV between cluster and slab, or 1% of that value. In six steps of deposition, ωB97M-V's values on a cluster lay a mean 0.07 eV (6%) from its values on the whole slab in our DFT code, mostly binding more, and 0.19 eV (25%) for one adsorption.", "zero_point_terms": "They are harmonic, from the vibrations of 8 atoms at and around the reacting bonds, with all the others held. DFT's are from central differences of 0.03 Å, which soften the turning of an X–H, so that a free H₂'s or HF's reads up to about 200i cm⁻¹. "}, "known_errors": ["Against seven measured activation energies of eliminations from silanes, halodisilanes and germanes in the gas, r²SCAN+rVV10 with zero-point terms was off by 0.18 eV on average (8%), and missed our mark on the changes between like reactions (0.28 eV off, or about 100% of their mean size). On those molecules ωB97M-V (7%) and CCSD(T) (5%) met our marks. Taking SiF₂, SiCl₂, GeCl₂ or GeBr₂ out of a whole dimer on a perfect (100) terrace needed about twice the energy that their measured desorption temperatures imply (2.1 eV or 93% more, for an assumed prefactor of 10¹⁴ per second), which missed our mark, so a real face probably loses them by another route. These checks, and any counts of repeated searches, are from calculations in our DFT code, another code. The quickest 26 of 28 steps that were searched afresh in both codes had the same sort of outcome, though in one a search found only a part of the path. Their r²SCAN+rVV10 barriers and other energies differed by a mean 0.018 eV (under 2%), and by at most 0.05 eV but for two reaction energies (0.13 and 0.28 eV), whose searches probably found different products. The other 2 weren't compared.", "In a random 44 steps with a whole barrier, a harder search from another seed moved that by a mean 0.04 eV (3%), and lowered no highest saddle by over 0.05 eV, but in two it found only a barrier 0.3 or 0.5 eV (5 or 48%) higher. Of eight with a partial or stray path, it lowered one by 1.05 eV (75% of those barriers' mean). Of 11 with no barrier, it gave a saddle in one. ", "Energies are electronic ones, extrapolated to no smearing, with no zero-point, thermal or entropy terms and no spin–orbit coupling. They hold for this slab and coverage, and the slab's size wasn't varied for this case."], "reacting_bonds": {"mechanism_searched": "The reacting Si atom hands I to the Si atom below it, and leaves.", "site_and_mechanism": "directly", "bonds_to_form": ["Si46–I74"], "bonds_to_break": ["Si72–I74", "Si72–Si46"]}, "outcome": "One saddle was found on the path. After that the new bonds are made, but what leaves had to be dragged off, and fell back when it was let go, so the path's end is no minimum. The step's largest rise is from the surface before the step to the products apart.", "values": [{"quantity": "barrier", "definition": "The energy of the saddle less that of the surface before the step. The path itself starts 0.05 eV above the latter, and no barrier between those two was calculated.", "eV": {"r²SCAN+rVV10": 1.5, "CCSD(T) on a cluster": 1.63, "HSE06-D3(BJ)": 1.52, "rev-vdW-DF2": 1.26, "RPBE": 1.28, "ωB97M-V on a cluster": 1.55}, "agreement": "The slab's 3 methods with dispersion span 0.26 eV, or 17% of r²SCAN+rVV10's value.", "zero_point_term_to_add_eV": {"r²SCAN+rVV10": -0.03}}, {"quantity": "largest rise", "definition": "Each method's own largest rise from one state to a later one, between the reactants and the products, among the states that it calculated. In r²SCAN+rVV10 it's from the surface before the step to the products apart.", "eV": {"r²SCAN+rVV10": 1.57, "CCSD(T) on a cluster": 1.69, "HSE06-D3(BJ)": 1.89, "rev-vdW-DF2": 1.4, "RPBE": 1.28, "ωB97M-V on a cluster": 1.59}, "agreement": "The slab's 3 methods with dispersion span 0.49 eV, or 31% of r²SCAN+rVV10's value.", "zero_point_term_to_add_eV": {"r²SCAN+rVV10": -0.04}}, {"quantity": "reaction energy", "definition": "The energy of the products apart less that of the surface before the step. It's negative where the step releases energy. The surface after is the lowest of 2 relaxed forms.", "eV": {"r²SCAN+rVV10": 1.57, "CCSD(T) on a cluster": 1.69, "HSE06-D3(BJ)": 1.89, "rev-vdW-DF2": 1.4, "RPBE": 0.53, "ωB97M-V on a cluster": 1.59}, "agreement": "The slab's 3 methods with dispersion agree on the sign, and span 0.49 eV, or 31% of r²SCAN+rVV10's value. RPBE, without dispersion, has the same sign as r²SCAN+rVV10.", "zero_point_term_to_add_eV": {"r²SCAN+rVV10": -0.04}}], "rate_constants": {"about": "log₁₀ of rates in s⁻¹ over one saddle at one site, by harmonic transition-state theory. Each takes its method's energies, and r²SCAN+rVV10's quantum vibrations of the atoms that the zero-point terms cover, with those under 50 cm⁻¹ raised to that. The spread is that of the methods with dispersion. It isn't the whole error, since tunnelling, other paths, anharmonic motion and the other atoms' entropy are left out. None is given where a barrier is too low for the theory, or from a molecule that the method binds by under 3kT. They haven't been checked against measurements, and aren't rates of growth or etching.", "tables": [{"of": "From the surface before the step over the saddle.", "rates": [{"celsius": 25, "log10_per_second": {"r²SCAN+rVV10": -12.2, "CCSD(T) on a cluster": -14.5, "HSE06-D3(BJ)": -12.5, "rev-vdW-DF2": -8.2, "RPBE": -8.5, "ωB97M-V on a cluster": -13.1}, "spread_in_decades": 6.3}, {"celsius": 250, "log10_per_second": {"r²SCAN+rVV10": -1.4, "CCSD(T) on a cluster": -2.7, "HSE06-D3(BJ)": -1.6, "rev-vdW-DF2": 0.9, "RPBE": 0.7, "ωB97M-V on a cluster": -1.9}, "spread_in_decades": 3.6}, {"celsius": 600, "log10_per_second": {"r²SCAN+rVV10": 4.4, "CCSD(T) on a cluster": 3.6, "HSE06-D3(BJ)": 4.3, "rev-vdW-DF2": 5.7, "RPBE": 5.6, "ωB97M-V on a cluster": 4.1}, "spread_in_decades": 2.1}]}]}, "notes": ["Where two minima follow each other on the path, the saddle between them wasn't located. They can differ in conformation or in bonding.", "A separate search over sites and conformers found no product of this equation alone that lies more than 0.05 eV below this path's."], "states": {"about": "All of these are r²SCAN+rVV10's, unless a key names another method. An atom's number is its place in the cell, and a bonded neighbour is any atom within about 1.3 times the sum of the covalent radii, which at a saddle can be a mere contact. Energies count from the surface before the step, with any arriving gas far away. An imaginary wavenumber is from DFT's curvature along a direction that the optimiser's model gave, so its size is roughly a lower limit. A slab's gap and edges are those of the whole thin slab at its k-points, surface states and underside included, so they aren't the material's own. Those points omit Γ, so they can overstate even the slab's gap, and serve only to compare states. Where a molecule has no bound empty level, its LUMO is a state of its box. The dipole is the whole cell's, and is positive where its positive end is on top. Bader's charges are left out where their basins were doubtful, and on a slab with covalent bonds between like atoms, where their signs can mislead. Hirshfeld's are on another scale, and are usually several times smaller. ", "in_order": [{"state": "the surface before the step", "is": "a minimum", "energy_eV": 0.0, "lengths_Å": {"Si46–I74": 4.05, "Si72–I74": 2.46, "Si72–Si46": 2.38}, "bonded_neighbours_Å": {"Si46": "Si43 2.36, Si45 2.36, Si37 2.36, Si72 2.38", "Si72": "Si46 2.38, I75 2.46, I74 2.46, I73 2.46", "I74": "Si72 2.46"}, "hirshfeld_charges_e": {"Si46": 0.0, "Si72": 0.15, "I74": 0.0}, "gap_eV": {"r²SCAN+rVV10": 1.43, "HSE06-D3(BJ)": 1.85}, "band_edges_from_the_vacuum_eV": {"r²SCAN+rVV10": {"highest_filled": -5.29, "lowest_empty": -3.86}, "HSE06-D3(BJ)": {"highest_filled": -5.55, "lowest_empty": -3.69}}, "dipole_e_Å": -0.14}, {"state": "the path's start", "is": "a minimum", "energy_eV": 0.05, "lengths_Å": {"Si46–I74": 4.08, "Si72–I74": 2.46, "Si72–Si46": 2.41}}, {"state": "the saddle", "is": "a saddle", "energy_eV": 1.5, "lengths_Å": {"Si46–I74": 2.8, "Si72–I74": 2.67, "Si72–Si46": 2.81}, "angles_deg": {"Si72–I74–Si46": 62, "Si72–Si46–I74": 57}, "bonded_neighbours_Å": {"Si46": "Si37 2.35, Si45 2.36, Si43 2.39, Si72 2.81, I74 2.80", "Si72": "I75 2.51, I73 2.51, I74 2.67, Si46 2.81", "I74": "Si72 2.67, Si46 2.80"}, "hirshfeld_charges_e": {"Si46": 0.06, "Si72": 0.12, "I74": 0.08}, "gap_eV": {"r²SCAN+rVV10": 1.2, "HSE06-D3(BJ)": 1.63}, "dipole_e_Å": -0.31}, {"state": "intermediate 1", "is": "a minimum", "energy_eV": 1.1, "lengths_Å": {"Si46–I74": 2.52, "Si72–I74": 3.05, "Si72–Si46": 4.5}}, {"state": "the path's end", "is": "no minimum, but the point to which the atoms were dragged", "energy_eV": 1.42, "lengths_Å": {"Si46–I74": 2.49, "Si72–I74": 4.3, "Si72–Si46": 6.34}}, {"state": "the surface after the step", "is": "a minimum", "lengths_Å": {"Si46–I74": 2.48}, "bonded_neighbours_Å": {"Si46": "Si45 2.34, Si37 2.34, Si43 2.34, I74 2.48", "I74": "Si46 2.48"}, "hirshfeld_charges_e": {"Si46": 0.05, "I74": -0.03}, "gap_eV": {"r²SCAN+rVV10": 1.43, "HSE06-D3(BJ)": 1.85}, "band_edges_from_the_vacuum_eV": {"r²SCAN+rVV10": {"highest_filled": -5.22, "lowest_empty": -3.79}, "HSE06-D3(BJ)": {"highest_filled": -5.46, "lowest_empty": -3.61}}, "dipole_e_Å": -0.11}, {"state": "the leaving gas", "is": "a molecule of SiI₂", "bonded_neighbours_Å": {"Si72": "I73 2.48, I75 2.48"}, "hirshfeld_charges_e": {"Si72": 0.17}, "homo_lumo_gap_eV": {"r²SCAN+rVV10": 2.46, "HSE06-D3(BJ)": 3.12}}]}, "structures": {"about": "Positions in Å of the reacting groups and the atoms that hold them, with the vacuum along +z. The minima and saddles are r²SCAN+rVV10's. The slab is periodic in its plane, so two bonded atoms may be printed a cell apart.", "the path's start": "Si37 5.77 5.55 13.84; Si43 1.92 5.55 13.84; Si45 3.85 2.21 13.84; Si46 3.84 4.44 14.65; Si72 3.84 4.44 17.06; I73 5.79 5.57 18.05; I74 1.88 5.56 18.04; I75 3.84 2.18 18.04", "the saddle": "Si37 5.81 5.55 13.82; Si43 1.96 5.53 13.77; Si45 3.85 2.19 13.85; Si46 3.90 4.43 14.61; Si72 5.07 3.53 17.00; I73 6.64 4.60 18.64; I74 3.07 5.28 17.15; I75 4.05 1.65 18.31", "the surface after the step": "Si37 5.78 5.55 13.76; Si43 1.91 5.55 13.76; Si45 3.85 2.20 13.76; Si46 3.85 4.44 14.47; I74 3.86 4.43 16.95"}, "run_times": ["relaxations with the learned potential PET-MAD and D3(BJ) (75 atoms): 30 s on 8 vCPUs (AMD EPYC).", "search for the step's paths with the learned potential PET-MAD and D3(BJ) (75 atoms): 835 s on 16 vCPUs (AMD EPYC).", "starts for a second search with the learned potential PET-MAD and D3(BJ) (75 atoms): 98 s on 8 vCPUs (Intel Xeon).", "searches for saddles and their ends with a learned potential, and not DFT (75 atoms): 16 s on one shared H100.", "single points on a second search's paths with the learned potential PET-MAD and D3(BJ) (75 atoms): 62 s on 4 vCPUs (AMD EPYC).", "search for the lowest product with the learned potential PET-MAD and D3(BJ) (75 atoms): 101 s on 16 vCPUs (AMD EPYC).", "first guesses at the step's saddles with the learned potential PET-MAD and D3(BJ) (75 atoms): 223 s on 16 vCPUs (AMD EPYC).", "relaxations with a learned potential, and not DFT (72 atoms): 10 s on one shared H100.", "checks of the proposed structures with the learned potential PET-MAD and D3(BJ) (75 atoms): 24 s on 8 vCPUs (AMD EPYC).", "single points of a molecule or a capped cluster in HSE06-D3(BJ), ωB97M-V, r²SCAN+rVV10, in a triple-zeta basis, in PySCF, 2 runs (17 atoms): 167 to 229 s each on 16 vCPUs (AMD EPYC).", "CCSD(T) of a molecule or a capped cluster in a triple-zeta basis, with MP2 in a quadruple-zeta one, in PySCF, 2 runs (17 atoms): 2,027 to 2,028 s each on 16 vCPUs (Intel Xeon).", "single points of a molecule or a capped cluster in HSE06-D3(BJ), ωB97M-V, r²SCAN+rVV10, in a triple-zeta basis, in PySCF, 2 runs (3 to 14 atoms): 36 to 101 s each on 8 vCPUs (Intel Xeon).", "CCSD(T) of a molecule or a capped cluster in a triple-zeta basis, with MP2 in a quadruple-zeta one, in PySCF, 2 runs (3 to 14 atoms): 53 to 218 s each on 8 vCPUs (AMD EPYC, Intel Xeon)."]}